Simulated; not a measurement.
{"formula": "LiFeAs", "space_group": "P4/nmm", "property": "shifts of the vibrations at Γ with pressure", "method": {"name": "harmonic modes at Γ, from force constants by displacements in r²SCAN, in cells with 2% less and more volume, with the shape and atoms relaxed, in the same magnetic order", "program": "The DFT code, with our own scripts for the modes and their slopes", "known_error": "In our only test on a metal, Sb, the slope was nearly twice the measured one, while in 14 insulators without moments, half of 62 measured slopes, all under 10 cm⁻¹ per GPa, were met within 0.4."}, "notes": ["A Grüneisen parameter is −d ln ν/d ln V, and a slope is that times the frequency over the bulk modulus, both at zero pressure and 0 K.", "In our tests, two codes' Grüneisen parameters differed by up to 0.15 for lines above 170 cm⁻¹, and mostly by up to 0.4 for those from 90 to 150, and none under 90 was compared. For a line near 90 cm⁻¹ that pressure softens fast, they were −5.9 and −4.4.", "In our tests on 20 non-magnetic metals in r²SCAN, 1.5 times the k-points along each axis changed the highest line's Grüneisen parameter by 3% or less in 18, and by 10 and 14% in the other two.", "The magnetic order lowers the symmetry, and so splits some lines. Their means are given.", "The k-points can move a metal's low modes far: in our tests a denser mesh raised one by half in one metal, and made a large imaginary one real in another.", "The remaining notes are on the crystal's structure and ground state.", "In square sheets of Fe in tetrahedra, r²SCAN gives moments that are too large, and often a gap. Real crystals with such sheets are mostly metals, with smaller moments or, as in FeSe and LiFeAs, no magnetic order.", "r²SCAN can give a metal moments that are too large, or that the real one lacks, and can choose the wrong order."], "caution": "Some of these results are doubtful; see the notes after them.", "structure": {"origin_choice": 2, "cell": {"a": 3.864, "c": 6.322}, "sites": [["Li", "2c", 0.25, 0.25, 0.3425], ["Fe", "2a", 0.75, 0.25, 0], ["As", "2c", 0.25, 0.25, 0.7628]], "relaxed_in": "r²SCAN", "starting_structure": "a measured one from the Crystallography Open Database"}, "values": {"highest_mode_slope_cm-1_per_GPa": 14.1, "highest_mode_gruneisen_parameter": 2.15, "least_gruneisen_parameter_of_modes_from_50_cm-1": 0.7, "modes": [{"frequency_cm-1": 126, "symmetry": "Eg", "allowed_in": "Raman", "gruneisen_parameter": 0.7, "slope_cm-1_per_GPa": 1.8, "kinetic_energy_and_motion": "As 77%, Fe 21%"}, {"frequency_cm-1": 188, "symmetry": "A1g", "allowed_in": "Raman", "gruneisen_parameter": 0.71, "slope_cm-1_per_GPa": 2.7, "kinetic_energy_and_motion": "As 99%"}, {"frequency_cm-1": 211, "symmetry": "B1g", "allowed_in": "Raman", "gruneisen_parameter": 0.77, "slope_cm-1_per_GPa": 3.2, "kinetic_energy_and_motion": "Fe 100%; stretches Fe–As"}, {"frequency_cm-1": 217, "symmetry": "Eu", "allowed_in": "infrared", "gruneisen_parameter": 1.15, "slope_cm-1_per_GPa": 4.9, "kinetic_energy_and_motion": "Fe 54%, As 24%, Li 22%; stretches Fe–As"}, {"frequency_cm-1": 231, "symmetry": "Eg", "allowed_in": "Raman", "gruneisen_parameter": 1.58, "slope_cm-1_per_GPa": 7.2, "kinetic_energy_and_motion": "Li 56%, Fe 39%"}, {"frequency_cm-1": 239, "symmetry": "Eu", "allowed_in": "infrared", "gruneisen_parameter": 2.11, "slope_cm-1_per_GPa": 9.9, "kinetic_energy_and_motion": "Li 73%, As 21%"}, {"frequency_cm-1": 270, "symmetry": "A2u", "allowed_in": "infrared", "gruneisen_parameter": 1.27, "slope_cm-1_per_GPa": 6.8, "kinetic_energy_and_motion": "Fe 46%, As 46%; stretches Fe–As"}, {"frequency_cm-1": 278, "symmetry": "Eg", "allowed_in": "Raman", "gruneisen_parameter": 1.61, "slope_cm-1_per_GPa": 8.8, "kinetic_energy_and_motion": "Li 42%, Fe 39%, As 19%; stretches Fe–As"}, {"frequency_cm-1": 320, "symmetry": "A2u", "allowed_in": "infrared", "gruneisen_parameter": 2.15, "slope_cm-1_per_GPa": 13.6, "kinetic_energy_and_motion": "Li 87%"}, {"frequency_cm-1": 331, "symmetry": "A1g", "allowed_in": "Raman", "gruneisen_parameter": 2.15, "slope_cm-1_per_GPa": 14.1, "kinetic_energy_and_motion": "Li 99%"}], "bulk_modulus_GPa": 51, "percent_change_of_axes_for_1_percent_of_volume": {"a": 0.33, "c": 0.34}}, "measured": ["Measured: bulk modulus 57.3 GPa (powder, X-ray diffraction in a helium-loaded diamond anvil cell)."], "ground_state": {"method": "r²SCAN", "program": "dft", "energy_above_hull_meV_per_atom": 0, "magnetic_order": "antiferromagnetic"}, "notes_on_the_results": {"notes": ["If it's really a metal, free electrons largely hide the infrared lines.", "A separate calculation of its harmonic spectrum, by frozen waves, found no imaginary mode at its own wavevectors.", "The remaining notes are on the crystal's structure and ground state.", "Its volume ends 5% larger than in the measured structure from which it began, which is beyond the usual error.", "Learned potentials relaxed some other structures of this formula and put them higher, and DFT didn't calculate them, so one may still be lower.", "In its magnetic order, a distortion strains the crystal by up to 2.1%, which is averaged out in the structure that is given."]}, "run_times": {"this_property": ["r²SCAN relaxation in a fixed cell, 6 runs (12 atoms, 480 k-points, spin-polarised): from 13 s (1 step) to 26 s (3 steps) on 16 vCPUs (AMD EPYC), summing to 2.1 min.", "r²SCAN finite-difference Γ-point phonons with their ground state, 3 runs (12 atoms, 480 k-points, spin-polarised): 19 to 24 min each on 16 vCPUs (Intel Xeon), summing to 64 min.", "Together these used 18 vCPU-hours."]}}